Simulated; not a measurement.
{"material": "amorphous Ta₀.₇La₀.₃O₂.₂ on Si", "family": "amorphous insulators on silicon, germanium and other cubic channels", "design": {"channel": "Si", "host": "Ta", "guest": "La", "share": 0.3, "nitrogen": 0}, "what": "one periodic stack of amorphous Ta₀.₇La₀.₃O₂.₂ and Si(001), with two interfaces", "formula": "La10Ta24O91Si88", "method": "A stack is periodic, with two abrupt interfaces on Si(001), and has no native oxide, interlayer, hydrogen or fixed charge. The insulator has just enough extra anions to take the electrons of the faces' cut bonds. The insulator was melted and quenched between the faces by the learned potential PET-MAD, with every mass set to 25 u, under restraints that keep the channel whole, its back bonds free of anions, the anions apart and the film unpolarised. Then r²SCAN relaxed it for up to about eight steps at one k-point, with the channel's inner planes held, and lined up the two sides by the potentials at their atoms. The insulator's edges are medians over 6 cells of the glass alone, which PET-MAD quenched and r²SCAN relaxed. They are from PBE0 with 1/ε∞ of exact exchange, in one snapshot of PET-MAD's zero-point and 300 K vibrations. The channel's edges are HSE06's at r²SCAN's lattice, with the valence edge raised as spin–orbit coupling raises r²SCAN's. The code is our DFT code, but for the channel's lattice and spin–orbit shift and the glass's ε∞, which are VASP's.", "check_against_measurements": {"summary": "This method failed its check, against internal photoemission from one group on 12 channels and photoemission from seven groups on silicon. Between channels, a change in the insulator's conduction edge over the channel's valence edge was 0.68 eV off (root mean square), where 0.5 was allowed and predicting no change gives 0.70. A change of insulator was 0.69 eV off for electrons, against 0.64, and 0.87 for holes, against 0.92. Without silica, both were about twice as far off as predicting no change. Against internal photoemission, the conduction edges of insulators other than silica lay 0.5 eV too low on silicon, on average, and 0.5 eV too high on germanium. Barriers for holes were 0.7 eV too high on average, and Al₂O₃'s and HfO₂'s on silicon 0.9 to 2.3 eV too high. Nine of the alloy channels weren't compared, SiGe among them. The channel's gap, which the barrier for electrons subtracts, is unchecked, as are the density, the permittivity and the bonds.", "properties": {}}, "caveats": ["The potential feels no long-range field, and it sets where the ions near the interface end up, and so the interface's dipole. Melting eight pairs again in r²SCAN moved their mean barriers by up to 0.7 eV, and the standard errors leave that out.", "A stack has a gap if r²SCAN gives it over 0.3 eV at its one k-point. The others are averaged in, and the mean is unsound if they are the majority.", "By our own rule, a cell is partly crystallised if its cations' strongest Bragg peak is over half a perfect crystal's. Glassy ones have 0.15 to 0.4 of it, and some lie between.", "The hybrid's gaps of these glasses can miss those of real films by about 2 eV either way. Silica's is 9.9 eV against a measured 8.9 (Afanas'ev and Stesmans, 2000)."], "against_photoemission": "This very pair wasn't compared. In the check's Ta₂O₅ on Si, the barrier for holes is 0.53 eV above one group's measured value. This design may miss by another amount.", "this_stack": {"electron_barrier_ev": 1.134, "hole_barrier_ev": 3.47, "r2scan_gap_at_one_k_point_ev": 1.223}, "mean_of_all_stacks": {"electron_barrier_ev": 1.261, "hole_barrier_ev": 3.346, "percent_with_a_gap": 100.0}, "partly_crystallised": false, "strongest_bragg_peak_of_the_cations": 0.26, "mean_atom_of_the_channel_faces": {"bonds_to_insulator_anions": 2.0, "bonds_to_insulator_cations": 0.0, "bonds_along_the_face": 0.0, "share_with_under_four_bonds": 0.0}, "largest_force_left_ev_angstrom": 0.09, "quench_ps": 13.8, "structure_from_learned_potential": {"lattice_angstrom": [[10.88, 0.0, 0.0], [0.0, 10.88, 0.0], [0.0, 0.0, 31.761]], "sites_fractional": [["Si", 0.9673, 0.9795, 0.4336], ["Si", 0.2859, 0.2664, 0.4269], ["Si", 0.0306, 0.5212, 0.4337], ["Si", 0.2407, 0.7257, 0.4275], ["Si", 0.533, 0.0086, 0.4261], ["Si", 0.7196, 0.2294, 0.424], ["Si", 0.4719, 0.4888, 0.4245], ["Si", 0.7632, 0.7714, 0.4251], ["Si", 0.1271, 0.3713, 0.389], ["Si", 0.3828, 0.1177, 0.3858], ["Si", 0.1241, 0.8783, 0.3912], ["Si", 0.368, 0.6229, 0.38], ["Si", 0.6186, 0.3779, 0.3845], ["Si", 0.8717, 0.1218, 0.3859], ["Si", 0.6325, 0.8763, 0.3796], ["Si", 0.8781, 0.6193, 0.3897], ["Si", 0.0001, 0.2495, 0.3447], ["Si", 0.2478, 0.9981, 0.3448], ["Si", 0.0011, 0.7503, 0.3454], ["Si", 0.2432, 0.4939, 0.3412], ["Si", 0.4986, 0.2489, 0.3418], ["Si", 0.7545, 0.0033, 0.3398], ["Si", 0.4995, 0.7498, 0.3413], ["Si", 0.7521, 0.5004, 0.3441], ["Si", 0.125, 0.125, 0.2997], ["Si", 0.375, 0.375, 0.2997], ["Si", 0.125, 0.625, 0.2997], ["Si", 0.375, 0.875, 0.2997], ["Si", 0.625, 0.125, 0.2997], ["Si", 0.875, 0.375, 0.2997], ["Si", 0.625, 0.625, 0.2997], ["Si", 0.875, 0.875, 0.2997], ["Si", 0.0, 0.0, 0.2569], ["Si", 0.25, 0.25, 0.2569], ["Si", 0.0, 0.5, 0.2569], ["Si", 0.25, 0.75, 0.2569], ["Si", 0.5, 0.0, 0.2569], ["Si", 0.75, 0.25, 0.2569], ["Si", 0.5, 0.5, 0.2569], ["Si", 0.75, 0.75, 0.2569], ["Si", 0.125, 0.375, 0.2141], ["Si", 0.375, 0.125, 0.2141], ["Si", 0.125, 0.875, 0.2141], ["Si", 0.375, 0.625, 0.2141], ["Si", 0.625, 0.375, 0.2141], ["Si", 0.875, 0.125, 0.2141], ["Si", 0.625, 0.875, 0.2141], ["Si", 0.875, 0.625, 0.2141], ["Si", 0.0, 0.25, 0.1713], ["Si", 0.25, 0.0, 0.1713], ["Si", 0.0, 0.75, 0.1713], ["Si", 0.25, 0.5, 0.1713], ["Si", 0.5, 0.25, 0.1713], ["Si", 0.75, 0.0, 0.1713], ["Si", 0.5, 0.75, 0.1713], ["Si", 0.75, 0.5, 0.1713], ["Si", 0.125, 0.125, 0.1285], ["Si", 0.375, 0.375, 0.1285], ["Si", 0.125, 0.625, 0.1285], ["Si", 0.375, 0.875, 0.1285], ["Si", 0.625, 0.125, 0.1285], ["Si", 0.875, 0.375, 0.1285], ["Si", 0.625, 0.625, 0.1285], ["Si", 0.875, 0.875, 0.1285], ["Si", 0.0002, 0.9996, 0.0843], ["Si", 0.2503, 0.2476, 0.0842], ["Si", 0.002, 0.4981, 0.0859], ["Si", 0.2488, 0.7483, 0.0859], ["Si", 0.4998, 0.9985, 0.0863], ["Si", 0.7471, 0.2527, 0.0856], ["Si", 0.5004, 0.4979, 0.084], ["Si", 0.7509, 0.7486, 0.0848], ["Si", 0.122, 0.371, 0.0415], ["Si", 0.3737, 0.1163, 0.042], ["Si", 0.1255, 0.8714, 0.0418], ["Si", 0.3669, 0.6178, 0.0426], ["Si", 0.6248, 0.3737, 0.0396], ["Si", 0.8704, 0.1261, 0.0434], ["Si", 0.6219, 0.8724, 0.0432], ["Si", 0.8775, 0.6218, 0.0429], ["Si", 0.9765, 0.2644, 0.9995], ["Si", 0.2737, 0.9651, 0.9976], ["Si", 0.0168, 0.729, 0.9996], ["Si", 0.2216, 0.5162, 0.9972], ["Si", 0.5133, 0.2252, 0.9995], ["Si", 0.7223, 0.0226, 0.0025], ["Si", 0.4779, 0.7598, 0.0033], ["Si", 0.7785, 0.4781, 0.9989], ["O", 0.4349, 0.1079, 0.8008], ["O", 0.502, 0.92, 0.4663], ["O", 0.0638, 0.9651, 0.8008], ["O", 0.5486, 0.8654, 0.8217], ["O", 0.0762, 0.8314, 0.8782], ["Ta", 0.0499, 0.364, 0.7284], ["O", 0.0033, 0.6982, 0.8171], ["Ta", 0.3423, 0.2439, 0.8233], ["O", 0.8996, 0.216, 0.6388], ["O", 0.9977, 0.2229, 0.7571], ["Ta", 0.076, 0.5022, 0.5393], ["O", 0.6121, 0.8361, 0.7157], ["O", 0.8785, 0.372, 0.9853], ["O", 0.1493, 0.4993, 0.5966], ["Ta", 0.3559, 0.1266, 0.6094], ["Ta", 0.819, 0.7641, 0.6051], ["Ta", 0.8916, 0.6181, 0.7795], ["O", 0.5272, 0.949, 0.9047], ["O", 0.7587, 0.1783, 0.5608], ["Ta", 0.024, 0.1328, 0.8135], ["O", 0.6352, 0.4232, 0.8922], ["O", 0.5018, 0.7754, 0.647], ["O", 0.6288, 0.2882, 0.733], ["O", 0.4256, 0.5713, 0.9032], ["O", 0.8085, 0.9973, 0.739], ["O", 0.6741, 0.7389, 0.4648], ["La", 0.2495, 0.2311, 0.9342], ["O", 0.1966, 0.757, 0.768], ["Ta", 0.1675, 0.6813, 0.607], ["O", 0.943, 0.4298, 0.6904], ["Ta", 0.7924, 0.0816, 0.6062], ["O", 0.2594, 0.4603, 0.9511], ["O", 0.8908, 0.8085, 0.5542], ["O", 0.1252, 0.2654, 0.6756], ["La", 0.1242, 0.8223, 0.7011], ["O", 0.7527, 0.7738, 0.7796], ["O", 0.4236, 0.2396, 0.6539], ["O", 0.7819, 0.2983, 0.463], ["O", 0.1005, 0.6737, 0.5442], ["O", 0.5162, 0.7356, 0.5392], ["O", 0.2943, 0.289, 0.5895], ["O", 0.2088, 0.4384, 0.7273], ["O", 0.5297, 0.0729, 0.712], ["O", 0.9988, 0.4751, 0.4817], ["O", 0.8701, 0.866, 0.4415], ["O", 0.6826, 0.6579, 0.5989], ["O", 0.653, 0.3613, 0.6496], ["Ta", 0.5915, 0.5767, 0.9198], ["La", 0.2916, 0.4285, 0.6538], ["O", 0.3313, 0.8917, 0.7032], ["O", 0.7748, 0.9767, 0.9567], ["O", 0.9624, 0.7835, 0.956], ["Ta", 0.6941, 0.0207, 0.9017], ["O", 0.4429, 0.2697, 0.9582], ["La", 0.9069, 0.236, 0.5117], ["O", 0.6732, 0.3347, 0.8111], ["O", 0.6888, 0.1129, 0.6539], ["O", 0.9948, 0.0335, 0.4803], ["O", 0.3268, 0.7561, 0.4686], ["O", 0.3782, 0.8613, 0.9857], ["O", 0.0977, 0.5589, 0.901], ["O", 0.8572, 0.1711, 0.8241], ["Ta", 0.5039, 0.7461, 0.4823], ["Ta", 0.6422, 0.7186, 0.822], ["O", 0.9432, 0.4091, 0.5595], ["O", 0.3612, 0.1011, 0.5502], ["Ta", 0.2471, 0.2335, 0.5316], ["O", 0.4636, 0.0072, 0.6305], ["O", 0.5429, 0.6819, 0.9659], ["O", 0.0974, 0.8328, 0.617], ["O", 0.6176, 0.1214, 0.9862], ["La", 0.3178, 0.5759, 0.7702], ["O", 0.9276, 0.7278, 0.7324], ["Ta", 0.258, 0.5291, 0.8881], ["O", 0.3808, 0.3774, 0.4399], ["O", 0.2154, 0.0158, 0.9538], ["O", 0.7257, 0.9278, 0.597], ["O", 0.7399, 0.5453, 0.9546], ["O", 0.3028, 0.8999, 0.8407], ["O", 0.6253, 0.1204, 0.441], ["O", 0.6485, 0.6987, 0.8838], ["O", 0.933, 0.6379, 0.6179], ["La", 0.8442, 0.4383, 0.6281], ["O", 0.7887, 0.6086, 0.8304], ["O", 0.207, 0.6441, 0.6636], ["O", 0.5384, 0.6005, 0.8001], ["O", 0.2042, 0.0661, 0.6234], ["O", 0.4495, 0.5282, 0.6151], ["Ta", 0.4842, 0.9219, 0.6845], ["O", 0.5005, 0.5745, 0.4656], ["Ta", 0.7566, 0.3166, 0.8657], ["Ta", 0.5865, 0.231, 0.6776], ["O", 0.6122, 0.0931, 0.8513], ["O", 0.1341, 0.6282, 0.4426], ["O", 0.4806, 0.4925, 0.7263], ["O", 0.0303, 0.0171, 0.6901], ["O", 0.4256, 0.3738, 0.7969], ["O", 0.0713, 0.1301, 0.8694], ["O", 0.2078, 0.4039, 0.5208], ["O", 0.885, 0.4134, 0.8722], ["Ta", 0.4962, 0.6803, 0.5995], ["O", 0.1213, 0.6251, 0.988], ["O", 0.3585, 0.1389, 0.8745], ["O", 0.9954, 0.4825, 0.7718], ["O", 0.2539, 0.6379, 0.8409], ["O", 0.7689, 0.1812, 0.9056], ["O", 0.7421, 0.5295, 0.7527], ["Ta", 0.1484, 0.8186, 0.8245], ["O", 0.3219, 0.7284, 0.5873], ["O", 0.2525, 0.2025, 0.4722], ["O", 0.2743, 0.3666, 0.8681], ["O", 0.9627, 0.0332, 0.5989], ["O", 0.8029, 0.9223, 0.8758], ["O", 0.8302, 0.8341, 0.6633], ["La", 0.0593, 0.9144, 0.545], ["Ta", 0.4483, 0.9928, 0.8528], ["Ta", 0.049, 0.128, 0.6493], ["O", 0.1037, 0.161, 0.5437], ["La", 0.6681, 0.1165, 0.7804], ["O", 0.1891, 0.2209, 0.8014], ["Ta", 0.5985, 0.4425, 0.7652], ["La", 0.0056, 0.9893, 0.9254], ["O", 0.038, 0.197, 0.9596], ["Ta", 0.7842, 0.8433, 0.7207], ["La", 0.9233, 0.6564, 0.8917]]}, "structure_after_r2scan": {"lattice_angstrom": [[10.88, 0.0, 0.0], [0.0, 10.88, 0.0], [0.0, 0.0, 31.761]], "sites_fractional": [["Si", 0.9688, 0.983, 0.433], ["Si", 0.2864, 0.2717, 0.4264], ["Si", 0.033, 0.5253, 0.4326], ["Si", 0.2419, 0.7277, 0.4266], ["Si", 0.5325, 0.0103, 0.4262], ["Si", 0.7161, 0.2317, 0.4241], ["Si", 0.4728, 0.4916, 0.4239], ["Si", 0.7652, 0.7759, 0.4262], ["Si", 0.1277, 0.3739, 0.3887], ["Si", 0.3815, 0.1191, 0.3865], ["Si", 0.1244, 0.8806, 0.3912], ["Si", 0.3686, 0.6244, 0.3795], ["Si", 0.6186, 0.38, 0.3841], ["Si", 0.8713, 0.125, 0.3866], ["Si", 0.6332, 0.8776, 0.3802], ["Si", 0.8777, 0.6222, 0.3904], ["Si", 0.0004, 0.2502, 0.3444], ["Si", 0.2484, 0.9993, 0.3445], ["Si", 0.0013, 0.7512, 0.3454], ["Si", 0.2444, 0.495, 0.3407], ["Si", 0.4985, 0.2493, 0.3419], ["Si", 0.7551, 0.0043, 0.34], ["Si", 0.5011, 0.751, 0.3412], ["Si", 0.753, 0.5018, 0.3439], ["Si", 0.125, 0.125, 0.2997], ["Si", 0.375, 0.375, 0.2997], ["Si", 0.125, 0.625, 0.2997], ["Si", 0.375, 0.875, 0.2997], ["Si", 0.625, 0.125, 0.2997], ["Si", 0.875, 0.375, 0.2997], ["Si", 0.625, 0.625, 0.2997], ["Si", 0.875, 0.875, 0.2997], ["Si", 0.0, 0.0, 0.2569], ["Si", 0.25, 0.25, 0.2569], ["Si", 0.0, 0.5, 0.2569], ["Si", 0.25, 0.75, 0.2569], ["Si", 0.5, 0.0, 0.2569], ["Si", 0.75, 0.25, 0.2569], ["Si", 0.5, 0.5, 0.2569], ["Si", 0.75, 0.75, 0.2569], ["Si", 0.125, 0.375, 0.2141], ["Si", 0.375, 0.125, 0.2141], ["Si", 0.125, 0.875, 0.2141], ["Si", 0.375, 0.625, 0.2141], ["Si", 0.625, 0.375, 0.2141], ["Si", 0.875, 0.125, 0.2141], ["Si", 0.625, 0.875, 0.2141], ["Si", 0.875, 0.625, 0.2141], ["Si", 0.0, 0.25, 0.1713], ["Si", 0.25, 0.0, 0.1713], ["Si", 0.0, 0.75, 0.1713], ["Si", 0.25, 0.5, 0.1713], ["Si", 0.5, 0.25, 0.1713], ["Si", 0.75, 0.0, 0.1713], ["Si", 0.5, 0.75, 0.1713], ["Si", 0.75, 0.5, 0.1713], ["Si", 0.125, 0.125, 0.1285], ["Si", 0.375, 0.375, 0.1285], ["Si", 0.125, 0.625, 0.1285], ["Si", 0.375, 0.875, 0.1285], ["Si", 0.625, 0.125, 0.1285], ["Si", 0.875, 0.375, 0.1285], ["Si", 0.625, 0.625, 0.1285], ["Si", 0.875, 0.875, 0.1285], ["Si", 0.9999, 0.0011, 0.0849], ["Si", 0.2507, 0.2479, 0.0845], ["Si", 0.0022, 0.4992, 0.086], ["Si", 0.2484, 0.7495, 0.0861], ["Si", 0.5011, 0.9976, 0.0867], ["Si", 0.7468, 0.2541, 0.0858], ["Si", 0.5006, 0.4988, 0.0844], ["Si", 0.7506, 0.7496, 0.0851], ["Si", 0.1251, 0.3738, 0.0417], ["Si", 0.3756, 0.1174, 0.0433], ["Si", 0.1269, 0.8763, 0.0423], ["Si", 0.3686, 0.6204, 0.0432], ["Si", 0.6253, 0.3765, 0.0397], ["Si", 0.8718, 0.1288, 0.0438], ["Si", 0.6239, 0.8741, 0.0427], ["Si", 0.8785, 0.625, 0.0433], ["Si", 0.9783, 0.2683, 0.0006], ["Si", 0.2773, 0.9696, 0.9987], ["Si", 0.0189, 0.7337, 0.001], ["Si", 0.2233, 0.5224, 0.9981], ["Si", 0.513, 0.2273, 0.0009], ["Si", 0.7229, 0.028, 0.0032], ["Si", 0.4779, 0.7626, 0.0037], ["Si", 0.7812, 0.4807, 0.0], ["O", 0.4466, 0.1193, 0.8014], ["O", 0.502, 0.9226, 0.4668], ["O", 0.0761, 0.9728, 0.8025], ["O", 0.5577, 0.876, 0.8231], ["O", 0.0856, 0.8401, 0.8802], ["Ta", 0.0581, 0.3761, 0.7292], ["O", 0.013, 0.7117, 0.8178], ["Ta", 0.3525, 0.2553, 0.8235], ["O", 0.9092, 0.2312, 0.6373], ["O", 0.0068, 0.2366, 0.7588], ["Ta", 0.0785, 0.5153, 0.5387], ["O", 0.6166, 0.8486, 0.717], ["O", 0.8807, 0.3753, 0.9856], ["O", 0.1393, 0.5069, 0.598], ["Ta", 0.3658, 0.1461, 0.6096], ["Ta", 0.8191, 0.7831, 0.605], ["Ta", 0.9022, 0.6328, 0.7801], ["O", 0.5358, 0.9639, 0.9053], ["O", 0.778, 0.1882, 0.5564], ["Ta", 0.0368, 0.1398, 0.8145], ["O", 0.6413, 0.4236, 0.894], ["O", 0.5059, 0.7945, 0.6463], ["O", 0.6397, 0.3042, 0.7337], ["O", 0.4315, 0.5761, 0.9015], ["O", 0.8162, 0.0092, 0.7394], ["O", 0.676, 0.7439, 0.4662], ["La", 0.2486, 0.2388, 0.9334], ["O", 0.2107, 0.7673, 0.7698], ["Ta", 0.1513, 0.692, 0.6105], ["O", 0.9505, 0.4424, 0.6914], ["Ta", 0.8037, 0.1008, 0.6039], ["O", 0.2629, 0.4712, 0.9511], ["O", 0.8937, 0.8239, 0.5541], ["O", 0.1307, 0.2791, 0.6764], ["La", 0.1362, 0.842, 0.7043], ["O", 0.7601, 0.7826, 0.7801], ["O", 0.4332, 0.2618, 0.6543], ["O", 0.7711, 0.3034, 0.464], ["O", 0.102, 0.6868, 0.545], ["O", 0.5108, 0.7368, 0.5404], ["O", 0.3005, 0.3063, 0.5899], ["O", 0.2189, 0.4477, 0.7283], ["O", 0.548, 0.0904, 0.7113], ["O", 0.0004, 0.4776, 0.4808], ["O", 0.871, 0.8713, 0.4431], ["O", 0.6875, 0.6744, 0.5996], ["O", 0.6685, 0.3845, 0.6519], ["Ta", 0.5954, 0.5796, 0.9205], ["La", 0.2927, 0.4441, 0.6531], ["O", 0.3419, 0.9139, 0.7051], ["O", 0.7797, 0.9823, 0.9577], ["O", 0.9655, 0.79, 0.9572], ["Ta", 0.7055, 0.0277, 0.9023], ["O", 0.437, 0.2738, 0.9608], ["La", 0.919, 0.2552, 0.5056], ["O", 0.6837, 0.3464, 0.812], ["O", 0.6924, 0.1395, 0.649], ["O", 0.0007, 0.0407, 0.4795], ["O", 0.3294, 0.7577, 0.4674], ["O", 0.3785, 0.8636, 0.9855], ["O", 0.0986, 0.5656, 0.9012], ["O", 0.8688, 0.1781, 0.8251], ["Ta", 0.505, 0.7486, 0.4828], ["Ta", 0.6515, 0.7296, 0.8241], ["O", 0.9418, 0.4259, 0.5576], ["O", 0.3707, 0.1197, 0.5505], ["Ta", 0.2533, 0.2475, 0.5314], ["O", 0.4718, 0.0265, 0.6315], ["O", 0.542, 0.6832, 0.9662], ["O", 0.1077, 0.8533, 0.6188], ["O", 0.6183, 0.1258, 0.9858], ["La", 0.3258, 0.5838, 0.7718], ["O", 0.9374, 0.7434, 0.7331], ["Ta", 0.2604, 0.5375, 0.8896], ["O", 0.3823, 0.3808, 0.4406], ["O", 0.2198, 0.0248, 0.9552], ["O", 0.7337, 0.9452, 0.5975], ["O", 0.7424, 0.5498, 0.9559], ["O", 0.3125, 0.9142, 0.843], ["O", 0.6229, 0.1229, 0.4414], ["O", 0.6567, 0.703, 0.8856], ["O", 0.9464, 0.6624, 0.618], ["La", 0.8582, 0.4562, 0.6279], ["O", 0.7998, 0.6216, 0.8311], ["O", 0.1942, 0.655, 0.6668], ["O", 0.5489, 0.6102, 0.8027], ["O", 0.2154, 0.0847, 0.6251], ["O", 0.4638, 0.5372, 0.6198], ["Ta", 0.4941, 0.9396, 0.685], ["O", 0.5042, 0.5783, 0.4646], ["Ta", 0.7653, 0.3217, 0.8667], ["Ta", 0.596, 0.253, 0.6773], ["O", 0.6271, 0.1032, 0.8517], ["O", 0.136, 0.6315, 0.4435], ["O", 0.49, 0.5081, 0.7281], ["O", 0.0367, 0.0325, 0.6909], ["O", 0.4365, 0.386, 0.7977], ["O", 0.0842, 0.1394, 0.8704], ["O", 0.2125, 0.4186, 0.5215], ["O", 0.8911, 0.4211, 0.873], ["Ta", 0.4934, 0.6904, 0.601], ["O", 0.1234, 0.6308, 0.9885], ["O", 0.3731, 0.1561, 0.8749], ["O", 0.0064, 0.4971, 0.7722], ["O", 0.2569, 0.6554, 0.8433], ["O", 0.7831, 0.1864, 0.9069], ["O", 0.7521, 0.5416, 0.7539], ["Ta", 0.1627, 0.8238, 0.8275], ["O", 0.3169, 0.7196, 0.5926], ["O", 0.2485, 0.2127, 0.4723], ["O", 0.2743, 0.3797, 0.8665], ["O", 0.9719, 0.0438, 0.6001], ["O", 0.8136, 0.9243, 0.8775], ["O", 0.8308, 0.8446, 0.6641], ["La", 0.0632, 0.9267, 0.5434], ["Ta", 0.4594, 0.006, 0.8531], ["Ta", 0.0575, 0.1402, 0.6491], ["O", 0.1102, 0.1762, 0.5445], ["La", 0.6803, 0.1317, 0.78], ["O", 0.2008, 0.2267, 0.8009], ["Ta", 0.6088, 0.4557, 0.7664], ["La", 0.0117, 0.9956, 0.9273], ["O", 0.0408, 0.2021, 0.9603], ["Ta", 0.79, 0.855, 0.7218], ["La", 0.9265, 0.6684, 0.8928]]}, "definitions": "The barrier for holes is the channel's valence edge less the insulator's, and that for electrons is the insulator's conduction edge less the channel's. By our own rule, the glass's valence edge passes over one filled level for every 20 anions, which in oxides usually puts it 0.2 to 0.7 eV under the highest, and with nitrogen can put it further. Its conduction edge passes over up to as many empty levels that are spread over fewer than ten atoms.", "run_times": ["r²SCAN and HSE06 on the channel's crystal in our DFT code (8 atoms): 26 s on 16 vCPUs (Intel Xeon).", "melt, quench and vibrations of the glass with PET-MAD, 6 runs (96 atoms): 793 to 2,011 s each on 4 vCPUs (AMD EPYC, Intel Xeon).", "r²SCAN relaxation of the glass in our DFT code, 6 runs (96 atoms): 142 to 574 s each on 16 vCPUs (AMD EPYC, Intel Xeon).", "levels of the glass in our DFT code, once with HSE06 and twice with dielectric-dependent PBE0, 6 runs (96 atoms): 222 to 411 s each on 16 vCPUs (AMD EPYC, Intel Xeon).", "melt and quench of the insulator on the channel with PET-MAD, 10 runs (213 atoms): 1,100 to 1,289 s each on 16 vCPUs (AMD EPYC).", "r²SCAN relaxation of the stack in our DFT code, 10 runs (213 atoms): 117 to 407 s each on 16 vCPUs (AMD EPYC, Intel Xeon)."]}